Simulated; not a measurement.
{"formula": "C13H10Br2FNO", "space_group": "P-1", "property": "band gap under pressure", "method": {"name": "r²SCAN+rVV10, from cells of slightly less and more volume with the shape and atoms relaxed, at 0 K", "program": "dft", "known_error": "In our tests of r²SCAN on nine mostly stiff crystals without moments, the gap's dE/d ln V was on average 1.0 eV from the measured one and its dE/dP 7 meV per GPa, though a soft crystal's error per GPa can be many times that."}, "notes": ["Its molecules, chains or layers are only weakly bound to one another, so the modulus, and any slope per GPa, is rough.", "The remaining notes are on the crystal's structure and ground state.", "In a crystal of molecules, the gap in r²SCAN+rVV10 was typically 35 to 45% narrower than by G₀W₀ in our tests."], "caution": "Some of these results are doubtful; see the notes after them.", "structure": {"cell": {"a": 7.81, "b": 8.186, "c": 11.647, "alpha": 84.84, "beta": 84.41, "gamma": 62.5}, "sites": [["C", "2i", 0.0131, 0.2121, 0.1118], ["C", "2i", 0.0654, 0.8642, 0.1908], ["C", "2i", 0.1008, 0.3549, 0.3671], ["C", "2i", 0.12, 0.9955, 0.8238], ["C", "2i", 0.1067, 0.1967, 0.4245], ["C", "2i", 0.1021, 0.6753, 0.2323], ["C", "2i", 0.1464, 0.8202, 0.8623], ["C", "2i", 0.1951, 0.0685, 0.1263], ["C", "2i", 0.2111, 0.4348, 0.4016], ["C", "2i", 0.2114, 0.602, 0.3421], ["C", "2i", 0.223, 0.1215, 0.5169], ["C", "2i", 0.3247, 0.3557, 0.4965], ["C", "2i", 0.3313, 0.1983, 0.5551], ["H", "2i", -0.0032, 0.3465, 0.0804], ["H", "2i", 0.0343, 0.3322, 0.762], ["H", "2i", 0.0074, 0.4156, 0.296], ["H", "2i", 0.0214, 0.1334, 0.4003], ["H", "2i", 0.2406, 0.027, 0.8062], ["H", "2i", 0.2904, 0.7082, 0.8728], ["H", "2i", 0.3281, 0.079, 0.1065], ["H", "2i", 0.3583, 0.8001, 0.1731], ["H", "2i", 0.4096, 0.417, 0.524], ["H", "2i", 0.4184, 0.1366, 0.6288], ["O", "2i", 0.2953, 0.6803, 0.3764], ["N", "2i", 0.2156, 0.9022, 0.1658], ["Br", "2i", 0.2591, 0.501, 0.1094], ["Br", "2i", 0.3315, 0.3053, 0.8641], ["F", "2i", 0.2304, 0.9673, 0.5724]], "relaxed_in": "r²SCAN+rVV10", "starting_structure": "a measured one from the Crystallography Open Database"}, "values": {"gap_slope_with_pressure_meV_per_GPa": 19.4, "gap_slope_with_log_volume_eV": -0.24, "least_direct_gap_slope_with_log_volume_eV": -0.39, "hydrostatic_bulk_modulus_GPa": 12.1}, "ground_state": {"method": "r²SCAN+rVV10", "program": "dft", "energy_above_hull_meV_per_atom": 250, "band_gap_eV": 2.43, "magnetic_order": "none"}, "notes_on_the_results": {"notes": ["With 2% less and more volume (steps of 0.02 in ln V), and the shape and atoms relaxed, the pressure changes by +0.26 and −0.22 GPa, which is a bulk modulus of 12.1 GPa. Each 1% of volume changes a by 0.29%, b by 0.32% and c by 0.36%, and the angles too.", "The r²SCAN+rVV10 gap changes by +4 meV when squeezed and by −6 meV when stretched, so dE/d ln V is −0.24 eV and dE/dP is 19.4 meV per GPa.", "The least direct gap changes by +7 meV when squeezed and by −9 meV when stretched, so its dE/d ln V is −0.39 eV and its dE/dP is 31.9 meV per GPa.", "A slope of under 1 eV in the volume is within the method's error, so even its sign is unsure."]}, "run_times": {"this_property": ["r²SCAN+rVV10 relaxation in a fixed cell, 11 runs (56 atoms, 75 k-points): from 35 s (1 step) to 3.6 min (10 steps) on 16 vCPUs, summing to 22 min.", "r²SCAN+rVV10 single point with band energies, 3 runs (56 atoms, 18 k-points, bands at 22 k-points): 13 to 15 s each on 16 vCPUs (Intel Xeon), summing to 43 s.", "Together these used 6.1 vCPU-hours."]}}